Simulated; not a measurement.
{"formula": "Nb2FeNi9", "space_group": "P4/mmm", "property": "magnetic ground state among collinear orders", "method": {"name": "r²SCAN", "program": "dft", "known_error": "On metals of V to Ni other than oxides and halides in our tests, it told rightly whether a magnet has a net moment or is an antiferromagnet in 82 of 96, made strong magnets' net moments 14% too large on average, and gave moments to 13 of 22 that have no magnetic order. Its competing phases and elements may have used any of our builds. Put on one zero, their energies agreed within 0.13 meV per atom in nine of ten, but about one magnetic run in fifty ended in another state."}, "notes": ["The moments are spins alone, and a site's is that within a sphere whose radius is about 0.4 of its atom's shortest bond.", "A label such as Ni1 counts that element's sites, in the structure's order.", "Moments that are too large can reverse the polarisation's sign, as they do in iron.", "r²SCAN puts the magnetic metals Cr, Fe and Co too low in energy beside many of their compounds, so one that has been made can seem unstable, most of all where that element is among its competing phases.", "In our tests r²SCAN made most magnetic metals' net moments too large, a few by over half. A weak moment can be several times too large, and even a large one may not be real."], "caution": "Some of these results are doubtful; see the notes after them.", "structure": {"cell": {"a": 3.61, "c": 10.761}, "sites": [["Nb", "2g", 0, 0, 0.3255], ["Fe", "1a", 0, 0, 0], ["Ni", "1c", 0.5, 0.5, 0], ["Ni", "2e", 0, 0.5, 0.5], ["Ni", "2h", 0.5, 0.5, 0.3326], ["Ni", "4i", 0, 0.5, 0.1607]], "relaxed_in": "r²SCAN", "starting_structure": "a calculated one from the Alexandria database"}, "values": {"magnetic_order": "ferromagnetic", "kind_of_order_is_decided_in_this_method": false, "net_moment_μB_per_formula_unit": 4.77, "magnetisation_T": 0.4, "site_moments_μB": {"Fe": 3.28, "Ni1": 0.58, "Ni2": -0.06, "Ni4": 0.32}, "spin_polarisation_at_fermi_level_percent": -14, "list_of_orders": [{"order": "parallel spins", "energy_meV_per_magnetic_atom": 0}, {"order": "spins opposed in none of the Fe–Fe pairs at 3.61 Å and all at 10.76 Å", "energy_meV_per_magnetic_atom": 2.7}, {"order": "spins opposed in 1/4 of the Fe–Fe pairs at 3.61 Å and none at 10.76 Å", "energy_meV_per_magnetic_atom": 25}, {"order": "spins opposed in half of the Fe–Fe pairs at 3.61 Å and all at 10.76 Å", "energy_meV_per_magnetic_atom": 49}, {"order": "spins opposed in all of the Fe–Fe pairs at 3.61 Å and all at 10.76 Å", "energy_meV_per_magnetic_atom": 91}]}, "ground_state": {"method": "r²SCAN", "program": "dft", "energy_above_hull_meV_per_atom": 78}, "notes_on_the_results": {"notes": ["By their coarse meshes of k-points, the list's energies can be several meV off.", "The polarisation is averaged over about 0.1 eV, and is negative since it favours the minority spin.", "The magnetic order is undecided, since the lowest states are too close to rank with confidence. One of them has opposed spins and no net moment, and the values are for another.", "This is the lowest state found from nine collinear starts. The list's distances and energies, per magnetic atom, are from rougher runs with fewer k-points, on the structure relaxed from parallel spins. With the full k-points, and relaxed only where that promised a gain, the best other state lies 3.2 meV per magnetic atom higher. The list leaves out further states, from +50 up. The atoms that count as magnetic here are all of the Fe and 1/9 of the Ni."]}}